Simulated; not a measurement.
{"formula": "CsZnCmS3", "space_group": "Cmcm", "property": "relaxed structure and formation energy", "method": {"name": "r²SCAN+rVV10", "program": "dft", "known_error": "On compounds of Pa to Cm in our tests, with or without rVV10, it missed over 50 measured formation enthalpies by 0.07 to 0.08 eV per atom and 147 volumes by 2.2% on average."}, "notes": ["DFT took every step of the relaxation. No distortion of lower symmetry was looked for, except any that an order of spins or orbitals brings, so the crystal may be unstable against one.", "The values with spin–orbit coupling rest on a further run, with no atom moved and the spins started along c. All the others leave it out. With Pa to Cm we haven't tested the coupling's effect on the formation energy against measurement, and it can differ much between functionals and between programs.", "The hull is built from a list of measured and predicted phases of these elements, in the same method. Most of those were relaxed by a learned potential and then loosely by DFT, which in a few left the potential's cell as it was.", "In our tests the cohesive energies of Th to Cm missed by up to 1 eV per atom.", "The density takes Cm's mass number as 247.", "A label such as S1 counts that element's sites, in the structure's order.", "Our list of phases has no other structure of this formula, so none was compared.", "Nearly all the compounds of Cm from which the hull is built are copies of like elements' compounds, so a missing competing phase is likelier than usual.", "Curium has no stable isotope, so this crystal is radioactive.", "Its gap is called direct or indirect in the zone of the magnetic cell, which is twice as large as the crystal's primitive cell and folds its bands.", "The gap in r²SCAN+rVV10 is typically 20 to 30% too narrow, by our tests.", "With spin–orbit coupling a gap in r²SCAN+rVV10 is usually too narrow, so it needn't be nearer the real one than the gap without.", "r²SCAN+rVV10 can choose the wrong magnetic order, or give one to a crystal that really has none."], "structure": {"cell": {"a": 4.051, "b": 15.24, "c": 10.72}, "sites": [["Cs", "4c", 0, 0.2615, 0.25], ["Zn", "4c", 0, 0.5415, 0.25], ["Cm", "4a", 0, 0, 0], ["S", "4c", 0, 0.95, 0.25], ["S", "8f", 0, 0.3822, 0.5647]], "relaxed_in": "r²SCAN+rVV10", "before_relaxation": {"source": "a guess, made by putting other elements into another crystal's structure, with its cell estimated from like compounds, by learned potentials and a fit to DFT's volumes", "space_group": "Cmcm", "cell": {"a": 4.096, "b": 15.778, "c": 10.802}, "sites": [["Cs", "4c", 0, 0.261, 0.25], ["Zn", "4c", 0, 0.5392, 0.25], ["Cm", "4a", 0, 0, 0], ["S", "4c", 0, 0.9493, 0.25], ["S", "8f", 0, 0.386, 0.5635]]}}, "values": {"formation_energy_eV_per_atom": -1.708, "energy_above_hull_meV_per_atom": 0, "cohesive_energy_eV_per_atom": 4.35, "band_gap_eV": 2.9, "gap_is_direct": false, "least_direct_gap_eV": 2.96, "density_g_per_cm3": 5.44, "volume_Å3_per_atom": 27.57, "magnetic_order": "antiferromagnetic", "kind_of_order_is_decided_in_this_method": true, "net_moment_μB_per_formula_unit": 0.0, "formation_energy_with_spin_orbit_eV_per_atom": -1.698, "band_gap_with_spin_orbit_eV": 2.74, "dimensions_of_bonding": 3, "is_polar": false, "nearest_neighbours_Å": {"Zn–S": 2.3, "Cm–S": 2.79, "Cs–S": 3.51}, "neighbours": {"Cs": "8 S (2 at 3.51, 4 at 3.58 and 2 at 3.84 Å)", "Zn": "4 S (2 at 2.30 and 2 at 2.46 Å) [ZnS₄ tetrahedron, angles 107 to 119°]", "Cm": "6 S at 2.79 Å [CmS₆ octahedron, angles 86 to 94°]", "S1": "2 Zn at 2.46 Å (111° apart), 2 Cm at 2.79 Å and 2 Cs at 3.51 Å", "S2": "1 Zn at 2.30 Å, 2 Cm at 2.79 Å and 3 Cs (2 at 3.58 and 1 at 3.84 Å)"}, "shortest_distances_of_other_pairs_Å": {"Zn–Cm": 3.42, "Cs–Zn": 3.92}, "lowest_mixture_of_other_formulas": [{"formula": "CsCmS2", "space_group": "P6_3/mmc", "share_of_atoms": 0.667, "formation_energy_eV_per_atom": -2.062, "structure_is_by_analogy": true}, {"formula": "ZnS", "space_group": "F-43m", "share_of_atoms": 0.333, "formation_energy_eV_per_atom": -0.973, "structure_is_from": "the Materials Project"}], "energy_above_that_mixture_meV_per_atom": -8}, "notes_on_the_results": {"notes": ["Through its 4 S, Zn shares edges with 4 Cm, and corners with 2 Zn (Zn–S–Zn 111°). Through its 6 S, Cm shares edges with 4 Zn and 2 Cm, and corners with 2 Cm (Cm–S–Cm 148°). That count leaves out Cs.", "The formation energy is relative to bcc Cs, hcp Zn, antiferromagnetic distorted double hcp Cm and orthorhombic S₈.", "The relaxed crystal is itself among the listed phases, one built by analogy with a form of CsGdZnS₃."]}, "run_times": {"relaxation_and_ground_state": ["r²SCAN+rVV10 single point, 9 runs (spin-polarised): from 36 s (12 atoms, 24 k-points, light settings) to 74 s (24 atoms, 12 k-points, light settings) on 4 vCPUs (Intel Xeon), summing to 7.3 min.", "r²SCAN+rVV10 single point, 6 runs (spin-polarised): from 15 s (24 atoms, 12 k-points, light settings) to 61 s (24 atoms, 72 k-points) on 16 vCPUs (Intel Xeon), summing to 3.1 min.", "r²SCAN+rVV10 relaxation (12 atoms, 48 k-points, spin-polarised, 6 steps): 48 s on 16 vCPUs (AMD EPYC).", "r²SCAN+rVV10 single point with band energies, 4 runs (24 atoms, spin-polarised): from 48 s (72 k-points, bands at 30 k-points) to 2.4 min (72 k-points, bands at 68 k-points) on 16 vCPUs, summing to 5.2 min.", "r²SCAN+rVV10+SOC single point with band energies, 2 runs (24 atoms, 8 k-points): 5.8 min (bands at 13 k-points) and 34 min (with a search for the band edges over many further k-points) on 16 vCPUs (Intel Xeon).", "Together these used 13 vCPU-hours."]}}